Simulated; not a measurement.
{"formula": "ScGa7N8", "space_group": "Cm", "property": "pair of antisites", "of": {"defect": "Ga and Sc on each other's sites", "charge": 0}, "method": {"name": "r²SCAN supercell, relaxed in a fixed cell", "program": "dft", "known_error": "It wasn't checked against measurement; in seven tests a larger cell changed it by up to 0.34 eV, and may change it by more where the two atoms aren't neighbours or leave their sites."}, "notes": ["Two nearby atoms of unlike elements, from among Ga and Sc, were exchanged in a supercell of 64 atoms that repeats every 10.0 Å, and all atoms were relaxed in the fixed cell.", "Only the neutral defect was calculated, though in a crystal with a gap a charged one may cost less.", "An element's sites are numbered in the order in which the structure lists them.", "The remaining notes are on the crystal's structure and ground state.", "The gap in r²SCAN is typically 20 to 30% too narrow, by our tests."], "structure": {"cell": {"a": 10.434, "b": 6.445, "c": 7.64, "beta": 133}, "sites": [["Sc", "2a", 0, 0, 0], ["Ga", "2a", 0.0884, 0, 0.6671], ["Ga", "2a", 0.504, 0, 0.0043], ["Ga", "2a", 0.5812, 0, 0.6645], ["Ga", "4b", 0.2518, 0.2526, 0.5012], ["Ga", "4b", 0.338, 0.248, 0.1709], ["N", "2a", 0.1984, 0, 0.9997], ["N", "2a", 0.2771, 0, 0.6679], ["N", "2a", 0.6937, 0, 0.0023], ["N", "2a", 0.7623, 0, 0.6538], ["N", "4b", 0.027, 0.2599, 0.1763], ["N", "4b", 0.4406, 0.2518, 0.5021]], "relaxed_in": "r²SCAN", "starting_structure": "an ordered model of a disordered alloy, made by putting other elements into a structure from the Materials Project or the Crystallography Open Database and relaxing it with the learned potential PET-OMat"}, "values": {"energy_to_exchange_two_nearby_atoms_eV": -0.37}, "ground_state": {"method": "r²SCAN", "program": "dft", "energy_above_hull_meV_per_atom": 71, "magnetic_order": "none"}, "notes_on_the_results": {"notes": ["The cheapest pair is Ga2–Sc (3.22 Å), whose exchange takes −0.37 eV. Since that is below zero, the crystal is lower with some atoms exchanged than in this order.", "The mean distance to the atoms that were nearest to each site goes from 1.96 to 2.08 Å with Sc on Ga2's site (4 N) and from 2.05 to 1.94 Å with Ga on Sc's site (4 N).", "The crystal's gap in r²SCAN is 2.57 eV, and the swap leaves no level deep in it, and no free electrons or holes.", "A learned potential (PET-OMat) gave DFT its first guesses, and found no other low minimum by pushing the atoms around this pair, leaving aside any in which it goes back. Also relaxed: Ga5–Sc (3.23 Å), 0.08 eV higher; Ga3–Sc (3.22 Å), 0.09 eV higher; Ga5–Sc (3.20 Å), 0.09 eV higher; Ga1–Sc (3.24 Å), 0.09 eV higher; Ga4–Sc (3.21 Å), 0.15 eV higher; Ga4–Sc (3.24 Å), 0.15 eV higher."]}, "run_times": {"this_property": ["The learned potential PET-OMat, relaxations of a supercell with an antisite pair (64 atoms, 7 defect positions): 25 s on 16 vCPUs (Intel Xeon).", "r²SCAN relaxation in a fixed cell, 8 runs (64 atoms, 2×2×2 k-mesh): from 17 s to 28 s (both of those: 4 steps) on 16 vCPUs (AMD EPYC), summing to 2.9 min.", "r²SCAN single point, 19 runs (64 atoms): from 19 s (2×2×2 k-mesh, spin-polarised) to 40 s (3×3×3 k-mesh) on 16 vCPUs (AMD EPYC), summing to 8.9 min.", "r²SCAN single point, 2 runs (16 atoms): 6 s (32 k-points) and 25 s (108 k-points) on 4 vCPUs.", "Together these used 3.3 vCPU-hours.", "Its runs, timed or not, include those on the perfect crystal."]}}